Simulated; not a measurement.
{"formula": "CuAu", "space_group": "P4/mmm", "property": "lattice thermal conductivity", "of": {"temperature_K": 300}, "method": {"name": "harmonic phonons by finite displacements in r²SCAN", "program": "Our DFT code for the forces and phonopy 4.13 for the interpolation, with our own scripts for the force constants and sums", "known_error": "In our tests of r²SCAN, 11 of 136 crystals with a measured structure had an imaginary mode, and in 7 crystals whose lowest mode was at 20i to 73i cm⁻¹, VASP's lay within 9 cm⁻¹ of it."}, "notes": ["The electrons are smeared by 0.15 eV, which weakens any anomaly that comes from the Fermi surface.", "In a metal an imaginary mode can depend on the functional: in our test on a compound without moments, one of about 70i cm⁻¹ in r²SCAN was a real 75 in PBEsol.", "The k-points can move a metal's low modes far: in our tests a denser mesh raised one by half in one metal, and made a large imaginary one real in another.", "The values leave out spin–orbit coupling."], "structure": {"cell": {"a": 2.864, "c": 3.543}, "sites": [["Cu", "1a", 0, 0, 0], ["Au", "1d", 0.5, 0.5, 0.5]], "relaxed_in": "r²SCAN", "starting_structure": "a measured one from the Crystallography Open Database"}, "values": {"conductivity_W_per_m_K": null}, "ground_state": {"method": "r²SCAN", "program": "our DFT code", "energy_above_hull_meV_per_atom": 0, "magnetic_order": "none"}, "notes_on_the_results": {"notes": ["No conductivity was calculated, since the Boltzmann equation needs every phonon to be real.", "There are imaginary modes at 1 of the 10 wavevectors that were calculated. The lowest calculated mode is 18i cm⁻¹ at R. It has 71% of its kinetic energy on Au and 29% on Cu. Cu moves furthest. So the crystal, as calculated, would probably distort at 0 K, unless zero-point motion prevents it. Heat can make such a structure stable, which harmonic phonons can't show."]}, "run_times": {"this_property": ["Our DFT code, r²SCAN single point, 2 runs (2 atoms): 13 s (7,840 k-points) and 38 s (16,384 k-points) on 4 vCPUs (Intel Xeon).", "Our DFT code, r²SCAN single point, 18 runs: from 26 s (4 atoms, 3,920 k-points) to 3.2 min (8 atoms, 1,960 k-points) on 16 vCPUs, summing to 19 min.", "phonopy, phonon spectrum and thermal properties from given force constants (2 atoms): 2 s on 4 vCPUs (AMD EPYC).", "phonopy, phonon density of states from given force constants (2 atoms): 1 s on 4 vCPUs (AMD EPYC).", "Together these used 5.2 vCPU-hours."]}}